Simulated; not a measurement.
{"formula": "Ag2Rh2TiS6", "space_group": "C2/m", "property": "spin–orbit splittings at the band edges", "method": {"name": "r²SCAN with spin–orbit coupling", "program": "dft", "known_error": "In our tests on 11 semiconductors with no atom heavier than tellurium, r²SCAN's split-off energies were typically 5% under the measured ones (in Carrier and Wei, arXiv:cond-mat/0403409), while its gaps are usually too narrow, and its spin splittings have had only one test against measurement (Sakano et al., arXiv:1205.3005)."}, "notes": ["The bands, and so the gap, were made self-consistent with spin–orbit coupling, with no atom moved.", "The crystal has an inversion, which with time reversal keeps every level twofold, so no band's spins are split.", "Coordinates of k are in the reciprocal axes of the conventional cell.", "The remaining notes are on the crystal's structure and ground state.", "r²SCAN puts Cu's and Ag's filled d levels too high, so such a compound's gap is typically 0.6 to 1.1 eV too narrow, and can close."], "structure": {"cell": {"a": 6.033, "b": 10.196, "c": 7.535, "beta": 117.27}, "sites": [["Ag", "4g", 0, 0.3223, 0], ["Rh", "4h", 0, 0.3323, 0.5], ["Ti", "2c", 0, 0, 0.5], ["S", "4i", 0.4509, 0, 0.7073], ["S", "8j", 0.0588, 0.1723, 0.2987]], "relaxed_in": "r²SCAN", "starting_structure": "a calculated one from the Alexandria database"}, "values": {"r²SCAN_gap_without_the_coupling_eV": 0.56, "r²SCAN_gap_with_the_coupling_eV": 0.56, "valence_top_at": "near k = (0.22, 0, −0.56)", "conduction_bottom_at": "near k = (0, 0.49, 0)", "valence_spin_splitting_meV": 0, "valence_spin_splitting_coefficient_α_eV_Å": 0, "conduction_spin_splitting_meV": 0, "conduction_spin_splitting_coefficient_α_eV_Å": 0}, "ground_state": {"method": "r²SCAN", "program": "dft", "energy_above_hull_meV_per_atom": 64, "magnetic_order": "none"}, "notes_on_the_results": {"notes": ["Without the coupling, neither edge is a threefold level that lies clear of the other bands, so no split-off energy is given."]}, "run_times": {"this_property": ["r²SCAN+SOC single point with band energies (11 atoms, 84 k-points, with a search for the band edges over many further k-points): 17 s on 16 vCPUs (AMD EPYC)."]}}